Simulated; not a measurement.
{"formula": "Zn3Ga13", "space_group": "Cm", "property": "electric field gradients and quadrupole couplings", "method": {"name": "r²SCAN", "program": "dft", "known_error": "In our tests on 74 crystals, 83 quadrupole couplings of various elements lay typically 10% from the measured ones, and within 25% four times in five, though small ones can be far off."}, "notes": ["The gradients are for atoms at rest. Vzz is the tensor's principal value of largest size. A coupling is the size of eQVzz/h, for the isotope's tabulated quadrupole moment Q (Stone, IAEA, INDC(NDS)-0833, 2021). A site's number counts its element's sites in the structure's order."], "caution": "Some of these results are doubtful; see the notes after them.", "values": {"sites": {"Zn1": {"Vzz_1e21_V_per_m2": 2.66, "asymmetry": 0.84, "isotope": "67Zn", "quadrupole_coupling_size_MHz": 7.85, "highest_NQR_line_MHz": 2.13}, "Zn2": {"Vzz_1e21_V_per_m2": 2.63, "asymmetry": 0.91, "isotope": "67Zn", "quadrupole_coupling_size_MHz": 7.75, "highest_NQR_line_MHz": 2.08}, "Zn3": {"Vzz_1e21_V_per_m2": -1.42, "asymmetry": 0.37, "isotope": "67Zn", "quadrupole_coupling_size_MHz": 4.18, "highest_NQR_line_MHz": 1.22}, "Ga1": {"Vzz_1e21_V_per_m2": -1.65, "asymmetry": 0.36, "Vzz_axis": "along c (towards a neighbouring Zn)", "isotope": "69Ga", "quadrupole_coupling_size_MHz": 6.83, "highest_NQR_line_MHz": 3.49}, "Ga2": {"Vzz_1e21_V_per_m2": -3.27, "asymmetry": 0.62, "Vzz_axis": "along c (towards a neighbouring Ga)", "isotope": "69Ga", "quadrupole_coupling_size_MHz": 13.5, "highest_NQR_line_MHz": 7.19}, "Ga3": {"Vzz_1e21_V_per_m2": 3.42, "asymmetry": 0.38, "Vzz_axis": "along b", "isotope": "69Ga", "quadrupole_coupling_size_MHz": 14.1, "highest_NQR_line_MHz": 7.23}, "Ga4": {"Vzz_1e21_V_per_m2": 2.28, "asymmetry": 0.86, "Vzz_axis": "along b (towards a neighbouring Ga)", "isotope": "69Ga", "quadrupole_coupling_size_MHz": 9.44, "highest_NQR_line_MHz": 5.27}, "Ga5": {"Vzz_1e21_V_per_m2": -2.18, "asymmetry": 0.89, "Vzz_axis": "along c (towards a neighbouring Ga)", "isotope": "69Ga", "quadrupole_coupling_size_MHz": 9.02, "highest_NQR_line_MHz": 5.07}, "Ga6": {"Vzz_1e21_V_per_m2": 1.44, "asymmetry": 0.83, "Vzz_axis": "at 60° to its shortest bond (to Ga)", "isotope": "69Ga", "quadrupole_coupling_size_MHz": 5.95, "highest_NQR_line_MHz": 3.3}, "Ga7": {"Vzz_1e21_V_per_m2": 1.45, "asymmetry": 0.79, "Vzz_axis": "at 66° to its shortest bond (to Ga)", "isotope": "69Ga", "quadrupole_coupling_size_MHz": 6.01, "highest_NQR_line_MHz": 3.3}, "Ga8": {"Vzz_1e21_V_per_m2": 2.89, "asymmetry": 0.38, "Vzz_axis": "along b", "isotope": "69Ga", "quadrupole_coupling_size_MHz": 11.9, "highest_NQR_line_MHz": 6.12}, "Ga9": {"Vzz_1e21_V_per_m2": 2.74, "asymmetry": 0.51, "Vzz_axis": "along b", "isotope": "69Ga", "quadrupole_coupling_size_MHz": 11.3, "highest_NQR_line_MHz": 5.91}}}, "structure": {"cell": {"a": 10.579, "b": 10.178, "c": 5.401, "beta": 104.82}, "sites": [["Zn", "2a", 0, 0, 0], ["Zn", "2a", 0.0005, 0, 0.5028], ["Zn", "2a", 0.231, 0, 0.3676], ["Ga", "2a", 0.2394, 0, 0.8725], ["Ga", "2a", 0.4993, 0, 0.4975], ["Ga", "2a", 0.5022, 0, -0.0003], ["Ga", "2a", 0.771, 0, 0.6374], ["Ga", "2a", 0.7715, 0, 0.1374], ["Ga", "4b", 0.2251, 0.238, 0.1152], ["Ga", "4b", 0.2237, 0.2381, 0.6127], ["Ga", "4b", 0.486, 0.255, 0.2429], ["Ga", "4b", 0.4849, 0.2532, 0.7428]], "relaxed_in": "r²SCAN", "starting_structure": "a calculated one from the Alexandria database"}, "ground_state": {"method": "r²SCAN", "program": "dft", "energy_above_hull_meV_per_atom": 103, "magnetic_order": "none"}, "notes_on_the_results": {"notes": ["At Ga1, a coarser mesh of k-points changes the gradient by 8%.", "At Ga3, a coarser mesh of k-points changes the gradient by 5%.", "At Ga6, a coarser mesh of k-points changes the gradient by 18%.", "At Ga7, a coarser mesh of k-points changes the gradient by 19%.", "At Ga8, a coarser mesh of k-points changes the gradient by 7%.", "By Löwdin's projections, Ga2's p orbital along the axis of Vzz holds 0.64 electrons, and the two across it 0.59 each on average; Ga3's p orbital along the axis of Vzz holds 0.53 electrons, and the two across it 0.62 each on average; Ga8's p orbital along the axis of Vzz holds 0.73 electrons, and the two across it 0.66 each on average. These counts move charge from anions to cations, so they compare only between sites with like neighbours, and to about 0.03 electron. In our tests an imbalance of under 0.2 electron followed the gradient poorly.", "At Zn1, Zn2 and Zn3, a coarser mesh of k-points may change the gradient by up to a quarter, or by 0.04 × 10²¹ V/m² where it is small.", "Where the asymmetry is near 1, Vzz's sign and axis say little."]}, "run_times": {"this_property": ["r²SCAN single point with electric field gradients, 2 runs (16 atoms): 38 s (324 k-points) and 88 s (700 k-points) on 16 vCPUs.", "r²SCAN single point (16 atoms, 324 k-points): 68 s on 16 vCPUs (Intel Xeon).", "Together these used 52 vCPU-minutes."]}}